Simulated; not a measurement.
{"formula": "Rb2Pb2USe6", "space_group": "C2/m", "property": "spin–orbit splittings at the band edges", "method": {"name": "r²SCAN with spin–orbit coupling", "program": "dft", "known_error": "In our tests on 11 semiconductors with no atom heavier than tellurium, r²SCAN's split-off energies were typically 5% under the measured ones (in Carrier and Wei, arXiv:cond-mat/0403409), while its gaps are usually too narrow, and its spin splittings have had only one test against measurement (Sakano et al., arXiv:1205.3005)."}, "notes": ["The bands, and so the gap, were made self-consistent with spin–orbit coupling, with no atom moved.", "The crystal has an inversion, which with time reversal keeps every level twofold, so no band's spins are split.", "Coordinates of k are in the reciprocal axes of the conventional cell.", "The remaining notes are on the crystal's structure and ground state.", "Without spin–orbit coupling, the gap in r²SCAN+rVV10 of a compound of Pb, Bi or Po can be far wider than the real one, as it is in PbTe and Bi₂Te₃.", "With spin–orbit coupling a gap in r²SCAN+rVV10 is usually too narrow, so it needn't be nearer the real one than the gap without."], "structure": {"cell": {"a": 7.479, "b": 12.741, "c": 8.306, "beta": 108.73}, "sites": [["Rb", "4g", 0, 0.1786, 0], ["Pb", "4h", 0, 0.3317, 0.5], ["U", "2c", 0, 0, 0.5], ["Se", "4i", 0.2244, 0, 0.3034], ["Se", "8j", 0.2219, 0.1493, 0.699]], "relaxed_in": "r²SCAN+rVV10", "starting_structure": "a calculated one from the Alexandria database"}, "values": {"r²SCAN_gap_without_the_coupling_eV": 0.85, "r²SCAN_gap_with_the_coupling_eV": 0.67, "valence_top_at": "zone-boundary point k = (0, 0, 0.5)", "conduction_bottom_at": "near k = (0.67, 0, −0.17)", "valence_spin_splitting_meV": 0, "valence_spin_splitting_coefficient_α_eV_Å": 0, "conduction_spin_splitting_meV": 0, "conduction_spin_splitting_coefficient_α_eV_Å": 0}, "ground_state": {"method": "r²SCAN+rVV10", "program": "dft", "energy_above_hull_meV_per_atom": 50, "magnetic_order": "none"}, "notes_on_the_results": {"notes": ["Without the coupling, the conduction edge at the zone-boundary point k = (0.5, 0.5, 0) has three levels within 268 meV. With it, the second pair of levels there lies 437 meV higher than the first, and the third 576 meV higher. The closest fit to one threefold level has a split-off energy of 457 meV. That doesn't count as a value, since they may be unrelated f levels of U.", "Without the coupling, the valence edge isn't a threefold level that lies clear of the other bands, so it gets no split-off energy."]}, "run_times": {"this_property": ["r²SCAN single point, 2 runs (11 atoms): 16 s (3×3×3 k-mesh) and 36 s (100 k-points) on 4 vCPUs (Intel Xeon).", "r²SCAN single point with band energies, 2 runs (11 atoms, 63 k-points): 14 s (bands at 119 k-points) and 17 s (bands at 68 k-points) on 16 vCPUs.", "r²SCAN+SOC single point with band energies (11 atoms, 45 k-points, with a search for the band edges over many further k-points): 34 s on 16 vCPUs (Intel Xeon).", "Together these used 21 vCPU-minutes."]}}